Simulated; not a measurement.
{"formula": "Rb2AuGaCl6", "space_group": "P1", "property": "electric field gradients and quadrupole couplings", "method": {"name": "r²SCAN+rVV10", "program": "dft", "known_error": "These runs use's own PAW data, which differ from the ground state's."}, "notes": ["The gradients are for atoms at rest. Vzz is the tensor's principal value of largest size. A coupling is the size of eQVzz/h, for the isotope's tabulated quadrupole moment Q (Stone, IAEA, INDC(NDS)-0833, 2021). A site's number counts its element's sites in the structure's order.", "Spin–orbit coupling is left out, which can move the gradients at and beside Au. In our tests it moved some heavy elements' by next to nothing, and Bi's in Bi₂Se₃ by over half.", "The remaining notes are on the crystal's structure and ground state.", "In our tests on compounds of Rh, Ir, Pd, Pt or Au with oxygen or a halogen, the gap in r²SCAN+rVV10 was typically 30 to 50% narrower than HSE06's, which may itself be too wide.", "With spin–orbit coupling a gap in r²SCAN+rVV10 is usually too narrow, so it needn't be nearer the real one than the gap without."], "caution": "The crystal's structure or ground state is in some doubt; see the notes after the results.", "structure": {"cell": {"a": 7.205, "b": 6.847, "c": 6.695, "alpha": 90.12, "beta": 70.39, "gamma": 75.61}, "sites": [["Rb", "1a", 0, 0, 0], ["Rb", "1a", 0.083, 0.4731, 0.4576], ["Au", "1a", 0.6768, 0.6311, 0.0752], ["Ga", "1a", 0.572, 0.2147, 0.7035], ["Cl", "1a", 0.0208, 0.4945, 0.9754], ["Cl", "1a", -0.1042, 0.0398, 0.5446], ["Cl", "1a", 0.3337, 0.7665, 0.1855], ["Cl", "1a", 0.5094, 0.2029, 1.0439], ["Cl", "1a", 0.5496, 0.5173, 0.6004], ["Cl", "1a", 0.3894, 1.0653, 0.5876]], "relaxed_in": "r²SCAN+rVV10", "starting_structure": "a calculated one from the Alexandria database"}, "values": {"sites": {"Rb1": {"Vzz_1e21_V_per_m2": -2.68, "asymmetry": 0.77, "isotope": "87Rb", "quadrupole_coupling_size_MHz": 8.66, "highest_NQR_line_MHz": 4.74}, "Rb2": {"Vzz_1e21_V_per_m2": -3.02, "asymmetry": 0.51, "isotope": "87Rb", "quadrupole_coupling_size_MHz": 9.75, "highest_NQR_line_MHz": 5.08}, "Au": {"Vzz_1e21_V_per_m2": -40.3, "asymmetry": 0.05, "Vzz_axis": "towards a neighbouring Cl", "isotope": "197Au", "quadrupole_coupling_size_MHz": 534, "highest_NQR_line_MHz": 267}, "Ga": {"Vzz_1e21_V_per_m2": 3.44, "asymmetry": 0.17, "isotope": "69Ga", "quadrupole_coupling_size_MHz": 14.2, "highest_NQR_line_MHz": 7.14}, "Cl1": {"Vzz_1e21_V_per_m2": 16.1, "asymmetry": 0.05, "isotope": "35Cl", "quadrupole_coupling_size_MHz": 31.9, "highest_NQR_line_MHz": 15.9}, "Cl2": {"Vzz_1e21_V_per_m2": 13.8, "asymmetry": 0.04, "isotope": "35Cl", "quadrupole_coupling_size_MHz": 27.3, "highest_NQR_line_MHz": 13.7}, "Cl3": {"Vzz_1e21_V_per_m2": 18.9, "asymmetry": 0.11, "isotope": "35Cl", "quadrupole_coupling_size_MHz": 37.4, "highest_NQR_line_MHz": 18.7}, "Cl4": {"Vzz_1e21_V_per_m2": 17.4, "asymmetry": 0.21, "isotope": "35Cl", "quadrupole_coupling_size_MHz": 34.4, "highest_NQR_line_MHz": 17.3}, "Cl5": {"Vzz_1e21_V_per_m2": 17.2, "asymmetry": 0.15, "isotope": "35Cl", "quadrupole_coupling_size_MHz": 34.0, "highest_NQR_line_MHz": 17.1}, "Cl6": {"Vzz_1e21_V_per_m2": 17.1, "asymmetry": 0.02, "isotope": "35Cl", "quadrupole_coupling_size_MHz": 33.7, "highest_NQR_line_MHz": 16.9}}}, "ground_state": {"method": "r²SCAN+rVV10", "program": "dft", "energy_above_hull_meV_per_atom": 48, "magnetic_order": "none"}, "notes_on_the_results": {"notes": ["By Löwdin's projections in the DFT code, Au's d orbitals hold 9.70 electrons, and dxy + dx²−y² − (dxz + dyz)/2 − dz² is +0.28, with z along the axis of Vzz. These counts move charge from anions to cations, so they compare only between sites with like neighbours, and to about 0.03 electron. A positive imbalance makes Vzz more positive, but uneven p orbitals, which aren't counted, often outweigh it.", "The gradient at Au is less sure than the known error says. Those of linear gold(I) were 11 to 38% too small, and those of square-planar gold(III) up to 1.9 mm/s off, most of all where the measured one is near zero.", "The remaining notes are on the crystal's structure and ground state.", "The crystal's relaxation moved far from the starting structure."]}, "run_times": {"this_property": ["r²SCAN+rVV10 single point with electric field gradients (10 atoms, 150 k-points): 70 s on 4 vCPUs (Intel Xeon).", "r²SCAN+rVV10 single point (10 atoms, 150 k-points): 23 s on 16 vCPUs (Intel Xeon).", "Together these used 11 vCPU-minutes."]}}